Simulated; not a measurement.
{"formula": "BaV(PO4)2", "space_group": "C2/m", "property": "phonon spectrum", "method": {"name": "harmonic phonons by finite displacements in r²SCAN+U", "program": "The DFT code for the forces and phonopy 4.13 for the dynamical matrices, with our own scripts for the force constants, their interpolation and the sums", "known_error": "In our tests of r²SCAN on magnetic insulators, mostly with a U, the highest optical frequency at Γ, without any longitudinal shift, was typically 1% from the measured one and at worst 35% (17 crystals), and the entropy, which lacks the spins' part, up to 22% too low (4). Those tests had phonopy's usual interpolation, and not this one, which hasn't been tested against measurement. It's least sure for the softest sound waves, which it can make too stiff or too soft, and so for the displacements, above all in layers, chains or molecules."}, "notes": ["The force constants are from frozen waves at 8 distinct wavevectors, on a superlattice that is at least 9 Å across.", "Its magnetic state has less symmetry than its space group, as has any distortion that comes with it, which can split modes, and where it makes two kinds of one named point, the softer is listed.", "The LO–TO splitting is from Born charges and ε∞ found by perturbation theory with PBEsol+U, on the crystal as relaxed in PBEsol+U, with a U of 2.4 eV on V, so the longitudinal modes and the highest frequency are less sure than the rest.", "On a superlattice under 10 Å across the displacements may be off by 5% or more, since it has few of the long waves on which they rest.", "The sums over the modes are given whether or not the crystal survives to each temperature, and leave out anharmonicity, thermal expansion and the spins' part.", "An instability between the calculated wavevectors could be missed, as could a weak one to a uniform strain.", "The Debye temperature is that of a Debye spectrum with the same mean frequency, and can lie far from the usual one, which rests on the sound waves.", "Wavevectors q are in the reciprocal axes of the conventional cell.", "The remaining notes are on the crystal's structure and ground state.", "r²SCAN+U can choose the wrong magnetic order, or give one to a crystal that really has none.", "A U can give moments to a compound with one d electron that really has none, as it does the metal SrVO₃, and VO₂, whose ions really pair."], "values": {"has_imaginary_modes": false, "highest_frequency_cm-1": 1168, "optical_frequencies_at_gamma_cm-1": [77, 77, 109, 139, 150, 153, 193, 209, 229, 254, 260, 304, 314, 362, 399, 423, 424, 460, 470, 508, 515, 567, 586, 642, 660, 911, 928, 969, 989, 1006, 1028, 1085, 1168], "frequencies_at_zone_boundary_cm-1": {"q = (1, 0, 1/2)": [23, 94, 104, 113, 127, 128, 142, 172, 194, 207, 244, 257, 258, 281, 298, 301, 310, 366, 384, 410, 480, 490, 524, 544, 561, 594, 631, 701, 926, 973, 995, 1000, 1012, 1097, 1099, 1146], "q = (0, 0, 1/2)": [44, 58, 60, 69, 102, 107, 110, 157, 180, 187, 208, 226, 242, 270, 308, 315, 358, 403, 423, 426, 458, 500, 514, 525, 566, 587, 642, 677, 910, 935, 969, 989, 1015, 1028, 1166, 1168], "q = (1/2, 1/2, 0)": [48, 64, 85, 108, 131, 134, 171, 173, 223, 238, 249, 256, 269, 281, 284, 298, 312, 379, 386, 422, 466, 469, 496, 549, 581, 600, 635, 671, 918, 931, 993, 1001, 1008, 1104, 1106, 1161], "q = (1, 0, 0)": [58, 72, 102, 109, 118, 125, 157, 188, 190, 194, 243, 257, 260, 281, 298, 300, 314, 359, 407, 412, 469, 478, 520, 545, 562, 594, 644, 697, 922, 972, 996, 1001, 1012, 1092, 1111, 1146], "q = (1/2, 1/2, 1/2)": [64, 78, 87, 107, 118, 138, 176, 183, 208, 229, 256, 259, 265, 280, 282, 300, 311, 379, 387, 423, 461, 472, 496, 547, 570, 610, 637, 671, 918, 931, 996, 1003, 1005, 1099, 1109, 1156]}, "dispersion_cm-1": {"(ζ, 0, 0)": {"ζ = 0": [0, 0, 0, 77, 82, 109, 140, 150, 153, 193, 211, 229, 254, 260, 314, 362, 379, 414, 423, 424, 460, 491, 515, 541, 567, 586, 642, 663, 911, 969, 989, 1004, 1027, 1071, 1119, 1168], "ζ = 1/2*": [53, 58, 81, 98, 116, 118, 137, 165, 177, 201, 222, 234, 250, 266, 313, 321, 373, 377, 416, 416, 470, 476, 514, 542, 560, 592, 645, 689, 918, 972, 990, 1002, 1018, 1085, 1116, 1155], "ζ = 1": [58, 72, 102, 109, 118, 125, 157, 188, 190, 194, 243, 257, 260, 281, 298, 300, 314, 359, 407, 412, 469, 478, 520, 545, 562, 594, 644, 697, 922, 972, 996, 1001, 1012, 1092, 1111, 1146]}, "(0, ζ, 0)": {"ζ = 0": [0, 0, 0, 77, 90, 109, 139, 153, 153, 193, 209, 229, 254, 266, 304, 362, 399, 399, 424, 460, 463, 470, 508, 515, 567, 587, 642, 660, 911, 928, 989, 1006, 1027, 1085, 1117, 1168], "ζ = 1/2*": [51, 76, 85, 117, 136, 141, 187, 191, 203, 213, 240, 261, 264, 281, 292, 294, 346, 378, 395, 414, 449, 469, 497, 543, 590, 592, 637, 668, 924, 927, 997, 1005, 1012, 1099, 1109, 1150], "ζ = 1": [58, 72, 102, 109, 118, 125, 157, 188, 190, 194, 243, 257, 260, 281, 298, 300, 314, 359, 407, 412, 469, 478, 520, 545, 562, 594, 644, 697, 922, 972, 996, 1001, 1012, 1092, 1111, 1146]}, "(0, 0, ζ)": {"ζ = 0": [0, 0, 0, 77, 77, 109, 150, 153, 178, 193, 212, 229, 254, 260, 305, 314, 362, 400, 423, 424, 460, 500, 515, 522, 567, 586, 642, 675, 911, 934, 969, 989, 1015, 1027, 1160, 1168], "ζ = 1/4*": [34, 35, 59, 69, 73, 107, 142, 153, 179, 191, 210, 228, 247, 267, 307, 314, 360, 402, 424, 424, 459, 500, 515, 523, 566, 587, 642, 676, 911, 935, 969, 989, 1015, 1028, 1163, 1168], "ζ = 1/2": [44, 58, 60, 69, 102, 107, 110, 157, 180, 187, 208, 226, 242, 270, 308, 315, 358, 403, 423, 426, 458, 500, 514, 525, 566, 587, 642, 677, 910, 935, 969, 989, 1015, 1028, 1166, 1168]}}, "density_of_states": {"bin_width_cm-1": 100, "percent_of_modes": [9, 15, 17, 10, 11, 10, 6, 0, 0, 9, 8, 6]}, "mean_frequency_cm-1": 477, "mean_frequency_by_element_cm-1": {"Ba": 88, "V": 335, "P": 634, "O": 504}, "debye_temperature_of_the_mean_frequency_K": 915, "widest_gap_cm-1": 208, "branch_groups": [{"branches": 24, "range_cm-1": [0, 549], "kinetic_energy_percent": {"O": 66, "Ba": 12, "V": 11, "P": 11}}, {"branches": 2, "range_cm-1": [560, 610], "kinetic_energy_percent": {"O": 63, "P": 30}}, {"branches": 2, "range_cm-1": [631, 702], "kinetic_energy_percent": {"O": 63, "P": 28}}, {"branches": 8, "range_cm-1": [910, 1168], "kinetic_energy_percent": {"O": 71, "P": 29}}], "zero_point_energy_meV_per_atom": 88.7, "vibrational_free_energy_meV_per_atom": {"50 K": 88, "100 K": 87, "200 K": 78, "298 K": 63, "600 K": -14, "1000 K": -168}, "vibrational_entropy_J_per_K_mol_atoms": {"50 K": 1.5, "100 K": 4.8, "200 K": 11.6, "298 K": 17.5, "600 K": 31.0, "1000 K": 42.6}, "isochoric_heat_capacity_J_per_K_mol_atoms": {"50 K": 2.9, "100 K": 7.0, "200 K": 12.9, "298 K": 16.5, "600 K": 21.7, "1000 K": 23.6}, "isochoric_specific_heat_at_298_K_J_per_g_K": 0.523, "mean_on_site_force_constant_N_per_m": {"Ba": 81, "V": 427, "P": 970, "O": 340}, "rms_displacement_along_one_axis_at_298_K_Å": {"Ba": 0.102, "V": 0.069, "P": 0.069, "O": 0.098}, "rms_displacement_along_one_axis_at_0_K_Å": {"Ba": 0.04, "V": 0.038, "P": 0.04, "O": 0.059}, "rms_displacement_by_axis_at_298_K_Å": {"Ba": {"a": 0.107, "b": 0.113, "c": 0.081}, "V": {"a": 0.069, "b": 0.063, "c": 0.074}, "P": {"a": 0.07, "b": 0.065, "c": 0.071}, "O": {"a": 0.099, "b": 0.1, "c": 0.095}}}, "structure": {"cell": {"a": 8.104, "b": 5.202, "c": 7.749, "beta": 95.49}, "sites": [["Ba", "2a", 0, 0, 0], ["V", "2c", 0, 0, 0.5], ["P", "4i", 0.3699, 0, 0.7046], ["O", "4i", 0.2246, 0, 0.5596], ["O", "4i", 0.3151, 0, 0.8858], ["O", "8j", 0.0254, 0.257, 0.3192]], "relaxed_in": "r²SCAN+U (U = 1 eV on V)", "starting_structure": "a calculated one, made by putting other elements into a structure from the Materials Project or the Crystallography Open Database and relaxing it with the learned potential PET-OMat"}, "ground_state": {"method": "r²SCAN+U", "program": "dft", "energy_above_hull_meV_per_atom": 0, "magnetic_order": "antiferromagnetic"}, "notes_on_the_results": {"notes": ["For the interpolation, each force constant, apart from the dipoles' part, which is summed by Ewald's method, is shared among its pair's periodic images, with weights that fall as the seventh power of their distance, and the shares are then adjusted to meet Born and Huang's conditions of rotational invariance and zero stress. That leaves the modes at the superlattice's own wavevectors as they were calculated.", "The optical frequencies at Γ are without the shift of the longitudinal modes, which takes none above the highest.", "The zone's boundary is listed only where a wave doubles the cell. The softest mode there has 68% of its kinetic energy on Ba and 30% on O, and moves the atoms mostly along b. Ba moves furthest.", "The forces are those of its calculated antiferromagnetic order at 0 K.", "The dispersion's lines are in the reciprocal axes of the conventional cell, and run from Γ up to the wave that doubles the primitive cell. A point with * is interpolated, which is least sure for the lowest branches, and can make a real mode imaginary, or an imaginary one real. At ζ = 0 the longitudinal modes have their shift for that direction. On a superlattice under 10 Å across, a low mode with * can be off by half or more, as one was in our test of HfVGe. The moments make some equivalent directions unlike. Each line is only one of those, and its indices don't say which."]}, "run_times": {"this_property": ["r²SCAN+U single point, 178 runs (spin-polarised): from 16 s (24 atoms, 72 k-points) to 60 s (48 atoms, 36 k-points) on 16 vCPUs (AMD EPYC), summing to 99 min.", "PBEsol+U single point, 3 runs (24 atoms, spin-polarised): from 9 s (45 k-points) to 25 s (128 k-points) on 16 vCPUs (AMD EPYC), summing to 46 s.", "PBEsol+U single point, 2 runs (24 atoms, 16 k-points, spin-polarised, light settings): 13 s each on 4 vCPUs (AMD EPYC).", "PBEsol+U search for the lowest filling of the orbitals, 2 runs (24 atoms, 12 k-points, spin-polarised, light settings): 11 to 54 s each on 4 vCPUs (AMD EPYC).", "PBEsol+U relaxation (24 atoms, 45 k-points, spin-polarised, 8 steps): 27 s on 16 vCPUs (AMD EPYC).", "PBEsol+U single point with band energies, 2 runs (24 atoms, 128 k-points, spin-polarised): 32 s (bands at 75 k-points) and 46 s (bands at 146 k-points) on 16 vCPUs (AMD EPYC).", "PBEsol+U DFPT permittivity and Born charges with their ground state (24 atoms, 96 k-points, further k-points of its own for the field's response, spin-polarised): 77 s on 16 vCPUs (AMD EPYC).", "phonopy, phonon spectrum and thermal properties from given force constants (12 atoms): 7 s on 4 vCPUs (AMD EPYC).", "phonopy, phonon spectrum and thermal properties from given force constants (12 atoms): 45 s on 1 vCPU (Intel Xeon).", "phonopy, phonon density of states from given force constants (12 atoms): 18 s on 1 vCPU (Intel Xeon).", "phonopy, phonon dispersion from given force constants (12 atoms): 1 s on 1 vCPU (Intel Xeon).", "Together these used 28 vCPU-hours."]}}